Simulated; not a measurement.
{"formula": "AgCu2Se2", "space_group": "C2/c", "property": "band gap", "method": {"name": "HSE06, without phonons or spin–orbit coupling", "program": "dft", "known_error": "In our tests HSE06 closed several narrow gaps, of up to 0.3 eV, and an optical one of 0.75 eV. A zero can also be false where the real crystal has a lower symmetry."}, "notes": ["The calculation keeps the crystal's symmetry, so it could miss a gap that needs orbitals or charges to order, or atoms to pair."], "structure": {"cell": {"a": 8.303, "b": 8.911, "c": 6.228, "beta": 122.16}, "sites": [["Ag", "4e", 0, 0.1545, 0.25], ["Cu", "8f", 0.159, 0.3436, 0.0558], ["Se", "4e", 0, 0.448, 0.25], ["Se", "4e", 0, 0.8636, 0.25]], "relaxed_in": "r²SCAN", "starting_structure": "a calculated one from the Alexandria database"}, "values": {"band_gap_eV": 0.0}, "ground_state": {"method": "r²SCAN", "program": "dft", "energy_above_hull_meV_per_atom": 92, "band_gap_eV": 0.0, "magnetic_order": "none"}, "run_times": {"this_property": ["HSE06 single point with band energies (10 atoms, 80 k-points, bands at 9 k-points): 61 s on 16 vCPUs (Intel Xeon).", "HSE06 single point (10 atoms, 80 k-points): 31 s on 16 vCPUs (Intel Xeon).", "Together these used 25 vCPU-minutes."]}}